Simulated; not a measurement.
{"formula": "C7H8AgN3O4", "space_group": "P-1", "property": "spin–orbit splittings at the band edges", "method": {"name": "r²SCAN with spin–orbit coupling", "program": "dft", "known_error": "In our tests on 11 semiconductors with no atom heavier than tellurium, r²SCAN's split-off energies were typically 5% under the measured ones (in Carrier and Wei, arXiv:cond-mat/0403409), while its gaps are usually too narrow, and its spin splittings have had only one test against measurement (Sakano et al., arXiv:1205.3005)."}, "notes": ["The bands, and so the gap, were made self-consistent with spin–orbit coupling, with no atom moved.", "The crystal has an inversion, which with time reversal keeps every level twofold, so no band's spins are split.", "Coordinates of k are in the reciprocal axes of the conventional cell.", "The remaining notes are on the crystal's structure and ground state.", "r²SCAN+rVV10 puts Cu's and Ag's filled d levels too high, so such a compound's gap is typically 0.6 to 1.1 eV too narrow, and can close."], "values": {"r²SCAN_gap_without_the_coupling_eV": 2.93, "r²SCAN_gap_with_the_coupling_eV": 2.91, "valence_top_at": "near k = (−0.46, 0.38, 0.04)", "conduction_bottom_at": "near k = (0, 0.58, −0.33)", "valence_spin_splitting_meV": 0, "valence_spin_splitting_coefficient_α_eV_Å": 0, "conduction_spin_splitting_meV": 0, "conduction_spin_splitting_coefficient_α_eV_Å": 0}, "structure": {"cell": {"a": 7.805, "b": 7.908, "c": 8.685, "alpha": 106.73, "beta": 113.23, "gamma": 101.25}, "sites": [["Ag", "2i", 0.1801, 0.3503, 0.4396], ["C", "2i", 0.04, 0.4144, 0.7111], ["C", "2i", 0.1246, 0.6922, 0.9501], ["C", "2i", 0.1832, 0.3608, 0.8237], ["C", "2i", 0.2272, 0.1948, 0.7443], ["C", "2i", 0.268, 0.0629, 0.8343], ["C", "2i", 0.2594, 0.6436, 0.0743], ["C", "2i", 0.2893, 0.4756, 0.0112], ["O", "2i", 0.2753, 0.0183, 0.5226], ["O", "2i", 0.3536, 0.1066, 0.2734], ["O", "2i", 0.399, 0.6974, 0.7159], ["O", "2i", 0.4301, 0.6543, 0.4715], ["N", "2i", 0.0137, 0.5776, 0.772], ["N", "2i", 0.2343, 0.1755, 0.5944], ["N", "2i", 0.5103, 0.2523, 0.3625], ["H", "2i", 0.0613, 0.6798, 0.4313], ["H", "2i", 0.1488, 0.9246, 0.7467], ["H", "2i", 0.1033, 0.8256, 0.9939], ["H", "2i", 0.3056, 0.0423, 0.4281], ["H", "2i", 0.4055, 1.0395, 0.8474], ["H", "2i", 0.2762, 0.1123, 0.9683], ["H", "2i", 0.3418, 0.7371, 0.2182], ["H", "2i", 0.3975, 0.4365, 0.1053]], "relaxed_in": "r²SCAN+rVV10", "starting_structure": "a measured one from the Crystallography Open Database"}, "ground_state": {"method": "r²SCAN+rVV10", "program": "dft", "energy_above_hull_meV_per_atom": 460, "magnetic_order": "none"}, "notes_on_the_results": {"notes": ["Without the coupling, neither edge is a threefold level that lies clear of the other bands, so no split-off energy is given.", "The remaining notes are on the crystal's structure and ground state.", "Its volume ends 6% smaller than in the measured structure from which it began. The calculation leaves out thermal and zero-point expansion."]}, "run_times": {"this_property": ["r²SCAN single point, 2 runs (46 atoms): 9 s (3×3×3 k-mesh) and 15 s (100 k-points) on 16 vCPUs (AMD EPYC).", "r²SCAN single point with band energies, 2 runs (46 atoms, 3×3×3 k-mesh): 15 s (bands at 126 k-points) and 18 s (bands at 68 k-points) on 16 vCPUs (AMD EPYC).", "r²SCAN+SOC single point with band energies (46 atoms, 3×3×3 k-mesh, with a search for the band edges over many further k-points): 26 s on 16 vCPUs (AMD EPYC).", "Together these used 22 vCPU-minutes."]}}